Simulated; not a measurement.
{"material": "amorphous P₀.₅Sc₀.₅O₁.₇₁N₀.₁₉ on 4H-SiC", "family": "amorphous insulators on GaN and silicon carbide", "design": {"channel": "4H-SiC", "host": "P", "guest": "Sc", "share": 0.5, "nitrogen": 0.1}, "what": "one periodic stack of amorphous P₀.₅Sc₀.₅O₁.₇₁N₀.₁₉ and 4H-SiC(0001), with two interfaces", "formula": "Sc18C120H24N8O72P18Si120", "method": "Quenched from the melt with the learned potential PET-MAD, and partly relaxed in r²SCAN with the channel's inner planes held. The barriers use this stack's line-up, HSE06 edges for the channel, and dielectric-dependent PBE0 edges for the vibrating glass. The channel is two mirrored halves, whose backs are capped with hydrogen and face each other across a gap.", "check_against_measurements": {"summary": "Barriers for holes were compared with 18 photoemission values from three groups, mostly of simple oxides on GaN. A change of insulator within one group's values was 0.63 eV off, against 1.03 eV for predicting no change, but among the metal oxides alone it was hardly better than predicting no change. Barriers for electrons failed the same check (1.6 eV off, no better than no change), and oxynitrides, the interface's own dipole and the other properties are unchecked.", "properties": {"barrier for holes": {"bar": "missed, with an error in a change of 0.63 eV, where 0.5 was allowed and predicting no change gives 1.03", "least_change_taken_as_resolved": "0.65 eV"}}, "failed": {"barrier for electrons": "an error in a change of 1.63 eV, against a bar of 0.50 and 1.60 for predicting no change"}}, "known_limit": "Against 12 measured cases on GaN and SiC, ten of this method's conduction edges were within about 0.8 eV, as often high as low. MgO's was about 3 eV too low, and that of an oxide of Al and Ti 1.5 eV too high. So a change in the barrier for electrons between insulators was no better than predicting none.", "caveats": ["By our own rule, a cell is partly crystallised if its cations' strongest Bragg peak is over half a perfect crystal's. Glassy ones have 0.15 to 0.4 of it, and some lie between.", "The hybrid's gaps of these glasses can miss those of real films by about 2 eV either way. Silica's is 9.9 eV against a measured 8.9 (Afanas'ev and Stesmans, 2000), and MgO's barriers on GaN are 2.3 eV for holes and 0.1 for electrons, against a measured 1.2 and 2.8 (Supardan and colleagues, 2019)."], "quench_ps": 13.8, "partly_crystallised": false, "strongest_bragg_peak_of_the_cations": 0.269, "barriers_ev": {"electrons": 2.124, "holes": 1.947}, "r2scan_gap_at_one_k_point_ev": 1.917, "largest_force_left_ev_angstrom": 0.065, "structure_from_learned_potential": {"lattice_angstrom": [[9.228, 5.328, 0.0], [-9.228, 5.328, 0.0], [0.0, 0.0, 45.582]], "sites_fractional": [["Si", 0.002, 0.5076, 0.5991], ["Si", 0.1626, 0.8324, 0.5998], ["Si", 0.0, 0.998, 0.5994], ["Si", 0.1669, 0.3416, 0.6008], ["Si", 0.3366, 0.6797, 0.6017], ["Si", 0.3375, 0.1624, 0.603], ["Si", 0.4992, 0.5018, 0.6014], ["Si", 0.6613, 0.8359, 0.6024], ["Si", 0.5051, 0.0054, 0.6002], ["Si", 0.6827, 0.3393, 0.6022], ["Si", 0.8345, 0.6732, 0.5983], ["Si", 0.8439, 0.1645, 0.6001], ["C", 0.1671, 0.6699, 0.5866], ["C", 0.3336, 0.9988, 0.5875], ["C", 0.1706, 0.1709, 0.5898], ["C", 0.3344, 0.5056, 0.5883], ["C", 0.5017, 0.8396, 0.586], ["C", 0.5056, 0.3331, 0.5903], ["C", 0.6644, 0.6682, 0.5879], ["C", 0.8339, 0.9968, 0.5866], ["C", 0.6759, 0.1706, 0.588], ["C", 0.8354, 0.5061, 0.5863], ["C", 0.0014, 0.836, 0.5848], ["C", 0.0009, 0.3377, 0.5867], ["Si", 0.167, 0.6675, 0.5455], ["Si", 0.3331, 0.9993, 0.5459], ["Si", 0.1678, 0.1676, 0.5465], ["Si", 0.3335, 0.5013, 0.5463], ["Si", 0.5003, 0.8345, 0.5457], ["Si", 0.5012, 0.333, 0.5469], ["Si", 0.6656, 0.667, 0.5461], ["Si", 0.8326, 0.9988, 0.5456], ["Si", 0.6686, 0.1673, 0.5461], ["Si", 0.8332, 0.5007, 0.5452], ["Si", 0.0001, 0.8336, 0.5446], ["Si", 1.0, 0.334, 0.5454], ["C", 0.1667, 0.5, 0.5323], ["C", 0.3333, 0.8333, 0.5323], ["C", 0.1667, 1.0, 0.5323], ["C", 0.3333, 0.3333, 0.5323], ["C", 0.5, 0.6667, 0.5323], ["C", 0.5, 0.1667, 0.5323], ["C", 0.6667, 0.5, 0.5323], ["C", 0.8333, 0.8333, 0.5323], ["C", 0.6667, 1.0, 0.5323], ["C", 0.8333, 0.3333, 0.5323], ["C", 0.0, 0.6667, 0.5323], ["C", 0.0, 0.1667, 0.5323], ["Si", 0.1667, 0.5, 0.4907], ["Si", 0.3333, 0.8333, 0.4907], ["Si", 0.1667, 1.0, 0.4907], ["Si", 0.3333, 0.3333, 0.4907], ["Si", 0.5, 0.6667, 0.4907], ["Si", 0.5, 0.1667, 0.4907], ["Si", 0.6667, 0.5, 0.4907], ["Si", 0.8333, 0.8333, 0.4907], ["Si", 0.6667, 1.0, 0.4907], ["Si", 0.8333, 0.3333, 0.4907], ["Si", 0.0, 0.6667, 0.4907], ["Si", 0.0, 0.1667, 0.4907], ["C", 0.1667, 0.6667, 0.4769], ["C", 0.3333, 0.0, 0.4769], ["C", 0.1667, 0.1667, 0.4769], ["C", 0.3333, 0.5, 0.4769], ["C", 0.5, 0.8333, 0.4769], ["C", 0.5, 0.3333, 0.4769], ["C", 0.6667, 0.6667, 0.4769], ["C", 0.8333, 0.0, 0.4769], ["C", 0.6667, 0.1667, 0.4769], ["C", 0.8333, 0.5, 0.4769], ["C", 0.0, 0.8333, 0.4769], ["C", 0.0, 0.3333, 0.4769], ["Si", 0.1667, 0.6667, 0.4355], ["Si", 0.3333, 0.0, 0.4355], ["Si", 0.1667, 0.1667, 0.4355], ["Si", 0.3333, 0.5, 0.4355], ["Si", 0.5, 0.8333, 0.4355], ["Si", 0.5, 0.3333, 0.4355], ["Si", 0.6667, 0.6667, 0.4355], ["Si", 0.8333, 0.0, 0.4355], ["Si", 0.6667, 0.1667, 0.4355], ["Si", 0.8333, 0.5, 0.4355], ["Si", 0.0, 0.8333, 0.4355], ["Si", 0.0, 0.3333, 0.4355], ["C", 1.0, 0.5, 0.4218], ["C", 0.1667, 0.8333, 0.4218], ["C", 0.0, 0.0, 0.4218], ["C", 0.1667, 0.3333, 0.4218], ["C", 0.3333, 0.6667, 0.4218], ["C", 0.3333, 0.1667, 0.4218], ["C", 0.5, 0.5, 0.4218], ["C", 0.6667, 0.8333, 0.4218], ["C", 0.5, 1.0, 0.4218], ["C", 0.6667, 0.3333, 0.4218], ["C", 0.8333, 0.6667, 0.4218], ["C", 0.8333, 0.1667, 0.4218], ["Si", 1.0, 0.5, 0.3803], ["Si", 0.1667, 0.8333, 0.3803], ["Si", 0.0, 0.0, 0.3803], ["Si", 0.1667, 0.3333, 0.3803], ["Si", 0.3333, 0.6667, 0.3803], ["Si", 0.3333, 0.1667, 0.3803], ["Si", 0.5, 0.5, 0.3803], ["Si", 0.6667, 0.8333, 0.3803], ["Si", 0.5, 1.0, 0.3803], ["Si", 0.6667, 0.3333, 0.3803], ["Si", 0.8333, 0.6667, 0.3803], ["Si", 0.8333, 0.1667, 0.3803], ["C", 0.1667, 0.6667, 0.3664], ["C", 0.3333, 0.0, 0.3664], ["C", 0.1667, 0.1667, 0.3664], ["C", 0.3333, 0.5, 0.3664], ["C", 0.5, 0.8333, 0.3664], ["C", 0.5, 0.3333, 0.3664], ["C", 0.6667, 0.6667, 0.3664], ["C", 0.8333, 0.0, 0.3664], ["C", 0.6667, 0.1667, 0.3664], ["C", 0.8333, 0.5, 0.3664], ["C", 0.0, 0.8333, 0.3664], ["C", 0.0, 0.3333, 0.3664], ["H", 0.1667, 0.6667, 0.3429], ["H", 0.3333, 0.0, 0.3429], ["H", 0.1667, 0.1667, 0.3429], ["H", 0.3333, 0.5, 0.3429], ["H", 0.5, 0.8333, 0.3429], ["H", 0.5, 0.3333, 0.3429], ["H", 0.6667, 0.6667, 0.3429], ["H", 0.8333, 0.0, 0.3429], ["H", 0.6667, 0.1667, 0.3429], ["H", 0.8333, 0.5, 0.3429], ["H", 0.0, 0.8333, 0.3429], ["H", 0.0, 0.3333, 0.3429], ["Si", 0.9965, 0.4941, 0.9991], ["Si", 0.1663, 0.8327, 0.0], ["Si", 0.0021, 0.0027, 0.9992], ["Si", 0.1633, 0.3314, 0.9977], ["Si", 0.3354, 0.667, 0.9992], ["Si", 0.335, 0.1688, 0.9992], ["Si", 0.4994, 0.5038, 0.0003], ["Si", 0.6672, 0.8333, 0.0001], ["Si", 0.4976, 0.9979, 0.9997], ["Si", 0.6657, 0.3341, 0.9997], ["Si", 0.8358, 0.6731, 0.0008], ["Si", 0.8302, 0.1641, 0.9999], ["C", 0.1653, 0.664, 0.0123], ["C", 0.3318, 0.0001, 0.0132], ["C", 0.1684, 0.1685, 0.013], ["C", 0.3307, 0.4993, 0.0132], ["C", 0.4995, 0.8331, 0.0136], ["C", 0.5008, 0.3359, 0.0133], ["C", 0.6673, 0.6671, 0.0141], ["C", 0.834, 0.9997, 0.0134], ["C", 0.6642, 0.1668, 0.0133], ["C", 0.8331, 0.5012, 0.0126], ["C", 0.0023, 0.8359, 0.014], ["C", 0.9982, 0.3314, 0.0135], ["Si", 0.1665, 0.6659, 0.0547], ["Si", 0.3328, 0.0001, 0.055], ["Si", 0.167, 0.1672, 0.0547], ["Si", 0.3325, 0.4997, 0.0548], ["Si", 0.4998, 0.8332, 0.0551], ["Si", 0.5, 0.3337, 0.0551], ["Si", 0.6667, 0.6667, 0.0554], ["Si", 0.8337, 0.0001, 0.0549], ["Si", 0.6661, 0.1667, 0.055], ["Si", 0.8332, 0.4999, 0.0549], ["Si", 0.0006, 0.8342, 0.0553], ["Si", 0.0001, 0.3331, 0.0549], ["C", 0.1667, 0.5, 0.0689], ["C", 0.3333, 0.8333, 0.0689], ["C", 0.1667, 1.0, 0.0689], ["C", 0.3333, 0.3333, 0.0689], ["C", 0.5, 0.6667, 0.0689], ["C", 0.5, 0.1667, 0.0689], ["C", 0.6667, 0.5, 0.0689], ["C", 0.8333, 0.8333, 0.0689], ["C", 0.6667, 1.0, 0.0689], ["C", 0.8333, 0.3333, 0.0689], ["C", 0.0, 0.6667, 0.0689], ["C", 0.0, 0.1667, 0.0689], ["Si", 0.1667, 0.5, 0.1105], ["Si", 0.3333, 0.8333, 0.1105], ["Si", 0.1667, 1.0, 0.1105], ["Si", 0.3333, 0.3333, 0.1105], ["Si", 0.5, 0.6667, 0.1105], ["Si", 0.5, 0.1667, 0.1105], ["Si", 0.6667, 0.5, 0.1105], ["Si", 0.8333, 0.8333, 0.1105], ["Si", 0.6667, 1.0, 0.1105], ["Si", 0.8333, 0.3333, 0.1105], ["Si", 0.0, 0.6667, 0.1105], ["Si", 0.0, 0.1667, 0.1105], ["C", 0.1667, 0.6667, 0.1243], ["C", 0.3333, 0.0, 0.1243], ["C", 0.1667, 0.1667, 0.1243], ["C", 0.3333, 0.5, 0.1243], ["C", 0.5, 0.8333, 0.1243], ["C", 0.5, 0.3333, 0.1243], ["C", 0.6667, 0.6667, 0.1243], ["C", 0.8333, 0.0, 0.1243], ["C", 0.6667, 0.1667, 0.1243], ["C", 0.8333, 0.5, 0.1243], ["C", 0.0, 0.8333, 0.1243], ["C", 0.0, 0.3333, 0.1243], ["Si", 0.1667, 0.6667, 0.1657], ["Si", 0.3333, 0.0, 0.1657], ["Si", 0.1667, 0.1667, 0.1657], ["Si", 0.3333, 0.5, 0.1657], ["Si", 0.5, 0.8333, 0.1657], ["Si", 0.5, 0.3333, 0.1657], ["Si", 0.6667, 0.6667, 0.1657], ["Si", 0.8333, 0.0, 0.1657], ["Si", 0.6667, 0.1667, 0.1657], ["Si", 0.8333, 0.5, 0.1657], ["Si", 0.0, 0.8333, 0.1657], ["Si", 0.0, 0.3333, 0.1657], ["C", 1.0, 0.5, 0.1794], ["C", 0.1667, 0.8333, 0.1794], ["C", 0.0, 0.0, 0.1794], ["C", 0.1667, 0.3333, 0.1794], ["C", 0.3333, 0.6667, 0.1794], ["C", 0.3333, 0.1667, 0.1794], ["C", 0.5, 0.5, 0.1794], ["C", 0.6667, 0.8333, 0.1794], ["C", 0.5, 1.0, 0.1794], ["C", 0.6667, 0.3333, 0.1794], ["C", 0.8333, 0.6667, 0.1794], ["C", 0.8333, 0.1667, 0.1794], ["Si", 1.0, 0.5, 0.221], ["Si", 0.1667, 0.8333, 0.221], ["Si", 0.0, 0.0, 0.221], ["Si", 0.1667, 0.3333, 0.221], ["Si", 0.3333, 0.6667, 0.221], ["Si", 0.3333, 0.1667, 0.221], ["Si", 0.5, 0.5, 0.221], ["Si", 0.6667, 0.8333, 0.221], ["Si", 0.5, 1.0, 0.221], ["Si", 0.6667, 0.3333, 0.221], ["Si", 0.8333, 0.6667, 0.221], ["Si", 0.8333, 0.1667, 0.221], ["C", 0.1667, 0.6667, 0.2348], ["C", 0.3333, 0.0, 0.2348], ["C", 0.1667, 0.1667, 0.2348], ["C", 0.3333, 0.5, 0.2348], ["C", 0.5, 0.8333, 0.2348], ["C", 0.5, 0.3333, 0.2348], ["C", 0.6667, 0.6667, 0.2348], ["C", 0.8333, 0.0, 0.2348], ["C", 0.6667, 0.1667, 0.2348], ["C", 0.8333, 0.5, 0.2348], ["C", 0.0, 0.8333, 0.2348], ["C", 0.0, 0.3333, 0.2348], ["H", 0.1667, 0.6667, 0.2583], ["H", 0.3333, 0.0, 0.2583], ["H", 0.1667, 0.1667, 0.2583], ["H", 0.3333, 0.5, 0.2583], ["H", 0.5, 0.8333, 0.2583], ["H", 0.5, 0.3333, 0.2583], ["H", 0.6667, 0.6667, 0.2583], ["H", 0.8333, 0.0, 0.2583], ["H", 0.6667, 0.1667, 0.2583], ["H", 0.8333, 0.5, 0.2583], ["H", 0.0, 0.8333, 0.2583], ["H", 0.0, 0.3333, 0.2583], ["O", 0.6272, 0.0127, 0.8648], ["Sc", 0.9406, 0.5428, 0.8792], ["P", 0.873, 0.4346, 0.6588], ["Sc", 0.5216, 0.7063, 0.936], ["Sc", 0.7909, 0.6632, 0.7055], ["O", 0.717, 0.9643, 0.6922], ["O", 0.3567, 0.1852, 0.9629], ["O", 0.347, 0.9376, 0.6742], ["O", 0.8531, 0.6995, 0.6345], ["O", 0.9052, 0.7068, 0.8579], ["O", 0.3327, 0.4916, 0.9081], ["O", 0.374, 0.0719, 0.7452], ["O", 0.7604, 0.4112, 0.7936], ["O", 0.2841, 0.6921, 0.9023], ["O", 0.161, 0.8216, 0.9632], ["Sc", 0.4533, 0.0027, 0.844], ["O", 0.6414, 0.8415, 0.6366], ["N", 0.6687, 0.7453, 0.727], ["Sc", 0.337, 0.3484, 0.941], ["O", 0.2324, 0.0069, 0.9112], ["O", 0.4287, 0.5491, 0.7951], ["O", 0.6279, 0.8826, 0.9096], ["O", 0.5322, 0.2111, 0.6779], ["Sc", 0.1597, 0.656, 0.9406], ["P", 0.1287, 0.2583, 0.7586], ["O", 0.3411, 0.1317, 0.6387], ["O", 0.86, 0.5315, 0.6801], ["O", 0.4574, 0.7646, 0.7694], ["O", 0.714, 0.6459, 0.8024], ["P", 0.4788, 0.519, 0.6709], ["P", 0.4328, 0.0844, 0.6605], ["O", 0.9629, 0.5078, 0.8384], ["O", 0.6074, 0.2025, 0.8289], ["P", 0.2238, 0.7785, 0.8125], ["O", 0.6655, 0.3387, 0.9621], ["N", 0.2307, 0.6333, 0.8027], ["Sc", 0.5744, 0.6264, 0.8329], ["N", 0.1563, 0.3235, 0.9598], ["P", 0.0025, 0.1238, 0.8717], ["O", 0.9996, 0.9705, 0.6356], ["Sc", 0.5185, 0.1534, 0.9394], ["O", 0.0816, 0.7618, 0.8003], ["P", 0.6373, 0.8725, 0.7205], ["O", 0.4888, 0.9987, 0.964], ["O", 0.8473, 0.6891, 0.9644], ["O", 0.69, 0.9957, 0.7443], ["P", 0.2897, 0.1297, 0.889], ["O", 0.5208, 0.0376, 0.6361], ["Sc", 0.4855, 0.9638, 0.7581], ["O", 0.9966, 0.522, 0.635], ["Sc", 0.7832, 0.5269, 0.9382], ["O", 0.9749, 0.8267, 0.6814], ["O", 0.6324, 0.1654, 0.7764], ["Sc", 0.6034, 0.5934, 0.7615], ["O", 0.3392, 0.6723, 0.9623], ["O", 0.7878, 0.2941, 0.7247], ["O", 0.8882, 0.833, 0.904], ["O", 0.4944, 0.7634, 0.8244], ["P", 0.7175, 0.2529, 0.8042], ["O", 0.484, 0.493, 0.6372], ["O", 0.2483, 0.8133, 0.8452], ["O", 0.985, 0.1494, 0.7464], ["Sc", 0.4842, 0.8364, 0.6663], ["P", 0.2101, 0.2712, 0.7003], ["O", 0.327, 0.0956, 0.8593], ["P", 0.8626, 0.8142, 0.8716], ["O", 0.1359, 0.3522, 0.783], ["N", 0.9258, 0.3311, 0.6732], ["O", 0.232, 0.5133, 0.8588], ["O", 0.7209, 0.4169, 0.8919], ["P", 0.3988, 0.6783, 0.7979], ["O", 0.0416, 0.2259, 0.8465], ["Sc", 0.8819, 0.6153, 0.8131], ["O", 0.735, 0.3537, 0.6373], ["P", 0.9907, 0.8311, 0.6492], ["O", 0.2109, 0.3592, 0.7286], ["O", 0.1452, 0.353, 0.637], ["O", 0.1601, 0.1734, 0.8881], ["O", 0.4477, 0.6357, 0.6781], ["Sc", 0.0301, 0.8691, 0.9374], ["P", 0.6974, 0.0315, 0.8952], ["O", 0.6113, 0.5402, 0.914], ["O", 0.4923, 0.512, 0.964], ["O", 0.8569, 0.2518, 0.8092], ["P", 0.2352, 0.5369, 0.8915], ["O", 0.3339, 0.3719, 0.6794], ["P", 0.0086, 0.262, 0.6575], ["O", 0.8933, 0.1518, 0.6348], ["O", 0.479, 0.8433, 0.715], ["O", 0.6581, 0.8187, 0.9648], ["O", 0.336, 0.7135, 0.6355], ["O", 0.9827, 0.6504, 0.9176], ["Sc", 0.6901, 0.3591, 0.7489], ["O", 0.8257, 0.1641, 0.9644], ["O", 0.6685, 0.14, 0.9122], ["O", 0.1236, 0.8262, 0.6358], ["Sc", 0.8466, 0.1623, 0.7157], ["O", 0.0703, 0.4517, 0.903], ["N", 0.0605, 0.1959, 0.6833], ["Sc", 0.9768, 0.279, 0.9378], ["O", 0.7133, 0.7742, 0.8616], ["O", 0.9692, 0.9715, 0.8575], ["P", 0.3577, 0.2043, 0.7438], ["O", 0.9891, 0.4836, 0.962], ["O", 0.6084, 0.5232, 0.6838], ["P", 0.5743, 0.4218, 0.8905], ["O", 0.2241, 0.1847, 0.7647], ["N", 0.4349, 0.2694, 0.9037], ["O", 0.7724, 0.5741, 0.7437], ["N", 0.4889, 0.3589, 0.7458], ["O", 0.2586, 0.1659, 0.7122], ["N", 0.8825, 0.1128, 0.8941], ["Sc", 0.0707, 0.4068, 0.8232], ["O", 0.5462, 0.4572, 0.8599], ["O", 0.3611, 0.919, 0.7993], ["O", 0.0098, 0.9981, 0.9635]]}, "structure_after_r2scan": {"lattice_angstrom": [[9.228, 5.328, 0.0], [-9.228, 5.328, 0.0], [0.0, 0.0, 45.582]], "sites_fractional": [["Si", 0.0006, 0.5049, 0.5997], ["Si", 0.1611, 0.8302, 0.6004], ["Si", 0.9982, 0.9958, 0.6], ["Si", 0.1653, 0.3386, 0.6014], ["Si", 0.3345, 0.6762, 0.6021], ["Si", 0.3372, 0.1608, 0.6039], ["Si", 0.4975, 0.4988, 0.6019], ["Si", 0.6595, 0.8327, 0.6027], ["Si", 0.504, 0.003, 0.6006], ["Si", 0.6808, 0.3374, 0.6025], ["Si", 0.8328, 0.6704, 0.5988], ["Si", 0.8416, 0.1619, 0.6004], ["C", 0.1656, 0.6677, 0.587], ["C", 0.3324, 0.9971, 0.588], ["C", 0.1697, 0.1686, 0.5904], ["C", 0.3331, 0.5029, 0.5886], ["C", 0.5001, 0.8371, 0.5864], ["C", 0.5043, 0.3315, 0.5905], ["C", 0.6629, 0.6653, 0.5882], ["C", 0.8323, 0.9945, 0.5869], ["C", 0.6741, 0.1686, 0.5882], ["C", 0.8345, 0.504, 0.5865], ["C", 0.0, 0.834, 0.5852], ["C", 0.9997, 0.3355, 0.587], ["Si", 0.1667, 0.6672, 0.5458], ["Si", 0.3328, 0.9988, 0.5462], ["Si", 0.1677, 0.1671, 0.5468], ["Si", 0.3332, 0.5009, 0.5465], ["Si", 0.5, 0.8341, 0.5459], ["Si", 0.5011, 0.3326, 0.5471], ["Si", 0.6654, 0.6664, 0.5463], ["Si", 0.8323, 0.9981, 0.5458], ["Si", 0.6685, 0.1669, 0.5462], ["Si", 0.8331, 0.5004, 0.5455], ["Si", 0.9999, 0.8333, 0.5449], ["Si", 0.9998, 0.3338, 0.5457], ["C", 0.1667, 0.5, 0.5323], ["C", 0.3333, 0.8333, 0.5323], ["C", 0.1667, 1.0, 0.5323], ["C", 0.3333, 0.3333, 0.5323], ["C", 0.5, 0.6667, 0.5323], ["C", 0.5, 0.1667, 0.5323], ["C", 0.6667, 0.5, 0.5323], ["C", 0.8333, 0.8333, 0.5323], ["C", 0.6667, 1.0, 0.5323], ["C", 0.8333, 0.3333, 0.5323], ["C", 0.0, 0.6667, 0.5323], ["C", 0.0, 0.1667, 0.5323], ["Si", 0.1667, 0.5, 0.4907], ["Si", 0.3333, 0.8333, 0.4907], ["Si", 0.1667, 1.0, 0.4907], ["Si", 0.3333, 0.3333, 0.4907], ["Si", 0.5, 0.6667, 0.4907], ["Si", 0.5, 0.1667, 0.4907], ["Si", 0.6667, 0.5, 0.4907], ["Si", 0.8333, 0.8333, 0.4907], ["Si", 0.6667, 1.0, 0.4907], ["Si", 0.8333, 0.3333, 0.4907], ["Si", 0.0, 0.6667, 0.4907], ["Si", 0.0, 0.1667, 0.4907], ["C", 0.1667, 0.6667, 0.4769], ["C", 0.3333, 0.0, 0.4769], ["C", 0.1667, 0.1667, 0.4769], ["C", 0.3333, 0.5, 0.4769], ["C", 0.5, 0.8333, 0.4769], ["C", 0.5, 0.3333, 0.4769], ["C", 0.6667, 0.6667, 0.4769], ["C", 0.8333, 0.0, 0.4769], ["C", 0.6667, 0.1667, 0.4769], ["C", 0.8333, 0.5, 0.4769], ["C", 0.0, 0.8333, 0.4769], ["C", 0.0, 0.3333, 0.4769], ["Si", 0.1667, 0.6667, 0.4355], ["Si", 0.3333, 0.0, 0.4355], ["Si", 0.1667, 0.1667, 0.4355], ["Si", 0.3333, 0.5, 0.4355], ["Si", 0.5, 0.8333, 0.4355], ["Si", 0.5, 0.3333, 0.4355], ["Si", 0.6667, 0.6667, 0.4355], ["Si", 0.8333, 0.0, 0.4355], ["Si", 0.6667, 0.1667, 0.4355], ["Si", 0.8333, 0.5, 0.4355], ["Si", 0.0, 0.8333, 0.4355], ["Si", 0.0, 0.3333, 0.4355], ["C", 1.0, 0.5, 0.4218], ["C", 0.1667, 0.8333, 0.4218], ["C", 0.0, 0.0, 0.4218], ["C", 0.1667, 0.3333, 0.4218], ["C", 0.3333, 0.6667, 0.4218], ["C", 0.3333, 0.1667, 0.4218], ["C", 0.5, 0.5, 0.4218], ["C", 0.6667, 0.8333, 0.4218], ["C", 0.5, 1.0, 0.4218], ["C", 0.6667, 0.3333, 0.4218], ["C", 0.8333, 0.6667, 0.4218], ["C", 0.8333, 0.1667, 0.4218], ["Si", 1.0, 0.5, 0.3803], ["Si", 0.1667, 0.8333, 0.3803], ["Si", 0.0, 0.0, 0.3803], ["Si", 0.1667, 0.3333, 0.3803], ["Si", 0.3333, 0.6667, 0.3803], ["Si", 0.3333, 0.1667, 0.3803], ["Si", 0.5, 0.5, 0.3803], ["Si", 0.6667, 0.8333, 0.3803], ["Si", 0.5, 1.0, 0.3803], ["Si", 0.6667, 0.3333, 0.3803], ["Si", 0.8333, 0.6667, 0.3803], ["Si", 0.8333, 0.1667, 0.3803], ["C", 0.1667, 0.6667, 0.3664], ["C", 0.3333, 0.0, 0.3664], ["C", 0.1667, 0.1667, 0.3664], ["C", 0.3333, 0.5, 0.3664], ["C", 0.5, 0.8333, 0.3664], ["C", 0.5, 0.3333, 0.3664], ["C", 0.6667, 0.6667, 0.3664], ["C", 0.8333, 0.0, 0.3664], ["C", 0.6667, 0.1667, 0.3664], ["C", 0.8333, 0.5, 0.3664], ["C", 0.0, 0.8333, 0.3664], ["C", 0.0, 0.3333, 0.3664], ["H", 0.1667, 0.6667, 0.3429], ["H", 0.3333, 0.0, 0.3429], ["H", 0.1667, 0.1667, 0.3429], ["H", 0.3333, 0.5, 0.3429], ["H", 0.5, 0.8333, 0.3429], ["H", 0.5, 0.3333, 0.3429], ["H", 0.6667, 0.6667, 0.3429], ["H", 0.8333, 0.0, 0.3429], ["H", 0.6667, 0.1667, 0.3429], ["H", 0.8333, 0.5, 0.3429], ["H", 0.0, 0.8333, 0.3429], ["H", 0.0, 0.3333, 0.3429], ["Si", 0.9954, 0.4954, 0.9999], ["Si", 0.1659, 0.8313, 0.0001], ["Si", 0.001, 0.0005, 0.9991], ["Si", 0.1637, 0.3302, 0.9978], ["Si", 0.3355, 0.666, 0.9997], ["Si", 0.3351, 0.1672, 0.9996], ["Si", 0.4984, 0.5021, 0.0011], ["Si", 0.6663, 0.8321, 0.0006], ["Si", 0.4978, 0.997, 0.0004], ["Si", 0.6644, 0.3315, 0.0005], ["Si", 0.8341, 0.6704, 0.0008], ["Si", 0.8316, 0.1651, 0.0001], ["C", 0.1656, 0.6638, 0.0129], ["C", 0.3315, 0.9987, 0.0135], ["C", 0.1675, 0.1663, 0.013], ["C", 0.3303, 0.4984, 0.0137], ["C", 0.4994, 0.8324, 0.0141], ["C", 0.5001, 0.3345, 0.0138], ["C", 0.6669, 0.6662, 0.0144], ["C", 0.8338, 0.9994, 0.0134], ["C", 0.6648, 0.1655, 0.0138], ["C", 0.8314, 0.4998, 0.0133], ["C", 0.0012, 0.8342, 0.0139], ["C", 0.9989, 0.3323, 0.0135], ["Si", 0.1666, 0.6658, 0.0548], ["Si", 0.3325, 0.9997, 0.055], ["Si", 0.1668, 0.1667, 0.0546], ["Si", 0.3321, 0.4994, 0.0549], ["Si", 0.4997, 0.833, 0.0552], ["Si", 0.4999, 0.3335, 0.0552], ["Si", 0.6667, 0.6664, 0.0554], ["Si", 0.8336, 0.9999, 0.0549], ["Si", 0.6663, 0.1664, 0.0551], ["Si", 0.8327, 0.4997, 0.0551], ["Si", 0.0004, 0.8339, 0.0552], ["Si", 0.0004, 0.3333, 0.0549], ["C", 0.1667, 0.5, 0.0689], ["C", 0.3333, 0.8333, 0.0689], ["C", 0.1667, 1.0, 0.0689], ["C", 0.3333, 0.3333, 0.0689], ["C", 0.5, 0.6667, 0.0689], ["C", 0.5, 0.1667, 0.0689], ["C", 0.6667, 0.5, 0.0689], ["C", 0.8333, 0.8333, 0.0689], ["C", 0.6667, 1.0, 0.0689], ["C", 0.8333, 0.3333, 0.0689], ["C", 0.0, 0.6667, 0.0689], ["C", 0.0, 0.1667, 0.0689], ["Si", 0.1667, 0.5, 0.1105], ["Si", 0.3333, 0.8333, 0.1105], ["Si", 0.1667, 1.0, 0.1105], ["Si", 0.3333, 0.3333, 0.1105], ["Si", 0.5, 0.6667, 0.1105], ["Si", 0.5, 0.1667, 0.1105], ["Si", 0.6667, 0.5, 0.1105], ["Si", 0.8333, 0.8333, 0.1105], ["Si", 0.6667, 1.0, 0.1105], ["Si", 0.8333, 0.3333, 0.1105], ["Si", 0.0, 0.6667, 0.1105], ["Si", 0.0, 0.1667, 0.1105], ["C", 0.1667, 0.6667, 0.1243], ["C", 0.3333, 0.0, 0.1243], ["C", 0.1667, 0.1667, 0.1243], ["C", 0.3333, 0.5, 0.1243], ["C", 0.5, 0.8333, 0.1243], ["C", 0.5, 0.3333, 0.1243], ["C", 0.6667, 0.6667, 0.1243], ["C", 0.8333, 0.0, 0.1243], ["C", 0.6667, 0.1667, 0.1243], ["C", 0.8333, 0.5, 0.1243], ["C", 0.0, 0.8333, 0.1243], ["C", 0.0, 0.3333, 0.1243], ["Si", 0.1667, 0.6667, 0.1657], ["Si", 0.3333, 0.0, 0.1657], ["Si", 0.1667, 0.1667, 0.1657], ["Si", 0.3333, 0.5, 0.1657], ["Si", 0.5, 0.8333, 0.1657], ["Si", 0.5, 0.3333, 0.1657], ["Si", 0.6667, 0.6667, 0.1657], ["Si", 0.8333, 0.0, 0.1657], ["Si", 0.6667, 0.1667, 0.1657], ["Si", 0.8333, 0.5, 0.1657], ["Si", 0.0, 0.8333, 0.1657], ["Si", 0.0, 0.3333, 0.1657], ["C", 1.0, 0.5, 0.1794], ["C", 0.1667, 0.8333, 0.1794], ["C", 0.0, 0.0, 0.1794], ["C", 0.1667, 0.3333, 0.1794], ["C", 0.3333, 0.6667, 0.1794], ["C", 0.3333, 0.1667, 0.1794], ["C", 0.5, 0.5, 0.1794], ["C", 0.6667, 0.8333, 0.1794], ["C", 0.5, 1.0, 0.1794], ["C", 0.6667, 0.3333, 0.1794], ["C", 0.8333, 0.6667, 0.1794], ["C", 0.8333, 0.1667, 0.1794], ["Si", 1.0, 0.5, 0.221], ["Si", 0.1667, 0.8333, 0.221], ["Si", 0.0, 0.0, 0.221], ["Si", 0.1667, 0.3333, 0.221], ["Si", 0.3333, 0.6667, 0.221], ["Si", 0.3333, 0.1667, 0.221], ["Si", 0.5, 0.5, 0.221], ["Si", 0.6667, 0.8333, 0.221], ["Si", 0.5, 1.0, 0.221], ["Si", 0.6667, 0.3333, 0.221], ["Si", 0.8333, 0.6667, 0.221], ["Si", 0.8333, 0.1667, 0.221], ["C", 0.1667, 0.6667, 0.2348], ["C", 0.3333, 0.0, 0.2348], ["C", 0.1667, 0.1667, 0.2348], ["C", 0.3333, 0.5, 0.2348], ["C", 0.5, 0.8333, 0.2348], ["C", 0.5, 0.3333, 0.2348], ["C", 0.6667, 0.6667, 0.2348], ["C", 0.8333, 0.0, 0.2348], ["C", 0.6667, 0.1667, 0.2348], ["C", 0.8333, 0.5, 0.2348], ["C", 0.0, 0.8333, 0.2348], ["C", 0.0, 0.3333, 0.2348], ["H", 0.1667, 0.6667, 0.2583], ["H", 0.3333, 0.0, 0.2583], ["H", 0.1667, 0.1667, 0.2583], ["H", 0.3333, 0.5, 0.2583], ["H", 0.5, 0.8333, 0.2583], ["H", 0.5, 0.3333, 0.2583], ["H", 0.6667, 0.6667, 0.2583], ["H", 0.8333, 0.0, 0.2583], ["H", 0.6667, 0.1667, 0.2583], ["H", 0.8333, 0.5, 0.2583], ["H", 0.0, 0.8333, 0.2583], ["H", 0.0, 0.3333, 0.2583], ["O", 0.6227, 0.0004, 0.8654], ["Sc", 0.9434, 0.5377, 0.8787], ["P", 0.8693, 0.4292, 0.659], ["Sc", 0.5237, 0.6966, 0.937], ["Sc", 0.7861, 0.6546, 0.7064], ["O", 0.7035, 0.946, 0.692], ["O", 0.3588, 0.1829, 0.9636], ["O", 0.3451, 0.9313, 0.6748], ["O", 0.8505, 0.6951, 0.6352], ["O", 0.8989, 0.6909, 0.8575], ["O", 0.3293, 0.4803, 0.908], ["O", 0.3619, 0.0535, 0.7455], ["O", 0.7466, 0.3915, 0.7932], ["O", 0.2781, 0.6785, 0.902], ["O", 0.1586, 0.8169, 0.9636], ["Sc", 0.4473, 0.9803, 0.8434], ["O", 0.6377, 0.8339, 0.637], ["N", 0.6619, 0.7324, 0.728], ["Sc", 0.3426, 0.3449, 0.941], ["O", 0.2295, 0.9994, 0.9126], ["O", 0.419, 0.5317, 0.7969], ["O", 0.6271, 0.8698, 0.9098], ["O", 0.5329, 0.1994, 0.6798], ["Sc", 0.161, 0.6506, 0.9407], ["P", 0.1193, 0.2398, 0.7583], ["O", 0.3453, 0.1314, 0.6397], ["O", 0.855, 0.5225, 0.6811], ["O", 0.4585, 0.7511, 0.7713], ["O", 0.7032, 0.6273, 0.803], ["P", 0.4744, 0.5096, 0.6713], ["P", 0.4333, 0.0782, 0.6611], ["O", 0.9522, 0.4897, 0.838], ["O", 0.5961, 0.179, 0.8279], ["P", 0.2137, 0.7611, 0.8118], ["O", 0.6641, 0.3314, 0.9633], ["N", 0.2226, 0.6164, 0.8029], ["Sc", 0.5668, 0.61, 0.8339], ["N", 0.1595, 0.3206, 0.9601], ["P", 0.0016, 0.1079, 0.8707], ["O", 0.9964, 0.967, 0.6363], ["Sc", 0.5224, 0.1495, 0.9395], ["O", 0.0708, 0.7422, 0.7999], ["P", 0.6277, 0.8572, 0.7207], ["O", 0.4906, 0.9975, 0.9648], ["O", 0.8448, 0.6803, 0.9643], ["O", 0.6821, 0.9817, 0.7441], ["P", 0.2899, 0.1179, 0.8895], ["O", 0.5198, 0.0316, 0.6367], ["Sc", 0.4748, 0.9444, 0.7577], ["O", 0.9938, 0.5183, 0.6357], ["Sc", 0.8039, 0.5149, 0.9402], ["O", 0.9706, 0.8214, 0.6819], ["O", 0.6211, 0.1471, 0.7754], ["Sc", 0.593, 0.5777, 0.7621], ["O", 0.3396, 0.6698, 0.963], ["O", 0.7974, 0.2868, 0.7272], ["O", 0.8834, 0.818, 0.9036], ["O", 0.4819, 0.7458, 0.8263], ["P", 0.7059, 0.233, 0.8031], ["O", 0.4779, 0.484, 0.6378], ["O", 0.2365, 0.7957, 0.8447], ["O", 0.9752, 0.1308, 0.7463], ["Sc", 0.4798, 0.8268, 0.6663], ["P", 0.2037, 0.2585, 0.7001], ["O", 0.3277, 0.0783, 0.8606], ["P", 0.8589, 0.8005, 0.8711], ["O", 0.1273, 0.3325, 0.7831], ["N", 0.9205, 0.3245, 0.6735], ["O", 0.2173, 0.4939, 0.8594], ["O", 0.7253, 0.4091, 0.8945], ["P", 0.3912, 0.6621, 0.799], ["O", 0.036, 0.2092, 0.8457], ["Sc", 0.8708, 0.5953, 0.8124], ["O", 0.7304, 0.3503, 0.6378], ["P", 0.9874, 0.8271, 0.6496], ["O", 0.2026, 0.3427, 0.729], ["O", 0.1423, 0.3487, 0.6377], ["O", 0.1584, 0.161, 0.8876], ["O", 0.444, 0.6264, 0.6789], ["Sc", 0.0257, 0.8609, 0.9374], ["P", 0.6958, 0.0181, 0.8953], ["O", 0.6063, 0.5259, 0.9159], ["O", 0.4886, 0.5087, 0.9651], ["O", 0.846, 0.2342, 0.8087], ["P", 0.228, 0.5219, 0.8919], ["O", 0.33, 0.363, 0.6804], ["P", 0.0041, 0.2568, 0.6576], ["O", 0.8891, 0.1471, 0.6351], ["O", 0.4682, 0.8259, 0.7162], ["O", 0.6567, 0.8158, 0.9655], ["O", 0.3315, 0.7051, 0.6361], ["O", 0.9909, 0.6486, 0.917], ["Sc", 0.6817, 0.3439, 0.7479], ["O", 0.8329, 0.1699, 0.9647], ["O", 0.6729, 0.1277, 0.9133], ["O", 0.1216, 0.8236, 0.6366], ["Sc", 0.8402, 0.148, 0.7154], ["O", 0.0662, 0.4367, 0.9051], ["N", 0.0537, 0.1882, 0.6835], ["Sc", 0.9783, 0.2452, 0.9358], ["O", 0.7105, 0.7638, 0.8612], ["O", 0.9703, 0.9561, 0.857], ["P", 0.3472, 0.1864, 0.7438], ["O", 0.9829, 0.4941, 0.9632], ["O", 0.6023, 0.512, 0.6848], ["P", 0.5779, 0.4131, 0.892], ["O", 0.2131, 0.1648, 0.7647], ["N", 0.4352, 0.2583, 0.9042], ["O", 0.7617, 0.5594, 0.7442], ["N", 0.4779, 0.3408, 0.7468], ["O", 0.248, 0.1498, 0.7119], ["N", 0.8831, 0.0948, 0.8941], ["Sc", 0.0598, 0.3889, 0.8225], ["O", 0.5536, 0.4487, 0.8612], ["O", 0.3508, 0.9002, 0.7988], ["O", 0.0059, 0.9939, 0.9633]]}, "definitions": "The barrier for holes is the channel's valence edge less the insulator's, and that for electrons is the insulator's conduction edge less the channel's. By our own rule, the glass's valence edge passes over one filled level for every 20 anions, which in oxides usually puts it 0.2 to 0.7 eV under the highest, and with nitrogen can put it further. Its conduction edge passes over up to as many empty levels that are spread over fewer than ten atoms.", "run_times": ["r²SCAN and HSE06 on the channel's crystal (8 atoms): 8 s on 16 vCPUs (Intel Xeon).", "melt, quench and vibrations of the glass with PET-MAD, 6 runs (110 atoms): 1,606 to 2,238 s each on 4 vCPUs (AMD EPYC).", "r²SCAN relaxation of the glass in the DFT code, 6 runs (110 atoms): 210 to 949 s each on 16 vCPUs (AMD EPYC).", "levels of the glass in the DFT code, once with HSE06 and twice with dielectric-dependent PBE0, 6 runs (110 atoms): 282 to 519 s each on 16 vCPUs (AMD EPYC, Intel Xeon).", "melt and quench of the insulator on the channel with PET-MAD, 10 runs (284 atoms): 813 to 2,156 s each on 16 vCPUs (AMD EPYC, Intel Xeon).", "r²SCAN relaxation of the stack in the DFT code, 10 runs (380 atoms): 261 to 883 s each on 16 vCPUs (AMD EPYC, Intel Xeon)."]}